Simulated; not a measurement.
{"formula": "Cs2Pb3", "space_group": "C2/c", "property": "effective masses", "method": {"name": "r²SCAN without spin–orbit coupling or phonons, as the bare bands' conductivity masses, averaged over each edge's carriers at 300 K", "program": "The DFT code and BoltzTraP2 26.3.1", "known_error": "In our tests against HSE06 with spin–orbit coupling, r²SCAN's mean masses were 8% off for the electrons of 12 semiconductors and 13% off for the holes of nine, which were mostly too light."}, "notes": ["A carrier's mass is the harmonic mean over directions.", "The distance to the next band is the least at one k-point, among the states within 0.1 eV of the edge.", "Spin–orbit coupling on its heavy atoms can change the masses markedly.", "Coordinates of k are in the reciprocal axes of the conventional cell.", "The remaining notes are on the crystal's structure and ground state.", "Without spin–orbit coupling, the gap in r²SCAN of a compound of Pb, Bi or Po can be far wider than the real one, as it is in PbTe and Bi₂Te₃."], "values": {"electron_mass_mₑ": 0.63, "electron_masses_by_direction_mₑ": {"at 14° from c": 0.31, "at 14° from the normal to the bc plane": 0.86, "along b": 2.6}, "electron_density_of_states_mass_mₑ": 1.8, "effective_density_of_conduction_states_at_300_K_per_cm3": 5.9e+19, "conduction_bottom_at": "near k = (1.01, 0, −0.26)", "distance_to_the_next_conduction_band_eV": 0.55, "hole_mass_mₑ": 0.13, "hole_masses_by_direction_mₑ": {"along c": 0.044, "along b": 1.5, "normal to the bc plane": 3.4}, "hole_density_of_states_mass_mₑ": 0.9, "effective_density_of_valence_states_at_300_K_per_cm3": 2.1e+19, "valence_top_at": "near k = (0, 0.37, 0)", "distance_to_the_next_valence_band_eV": 0.43}, "structure": {"cell": {"a": 14.138, "b": 8.193, "c": 8.411, "beta": 108.42}, "sites": [["Cs", "8f", 0.1714, 0.0897, 0.1633], ["Pb", "4e", 0, 0.7221, 0.25], ["Pb", "8f", 0.0813, 0.4053, 0.4363]], "relaxed_in": "r²SCAN", "starting_structure": "a calculated one from the Alexandria database"}, "ground_state": {"method": "r²SCAN", "program": "dft", "energy_above_hull_meV_per_atom": 40, "magnetic_order": "none"}, "run_times": {"this_property": ["r²SCAN single point with band energies, 6 runs (10 atoms, 48 k-points): from 9 s (bands at 39 k-points) to 32 s (bands at 267 k-points) on 16 vCPUs (Intel Xeon), summing to 2.4 min.", "r²SCAN single point with band energies (10 atoms, 48 k-points, bands at 2 k-points): 23 s on 4 vCPUs (Intel Xeon).", "BoltzTraP2, band interpolation and Boltzmann transport (10 atoms, 4 bands, 813 irreducible k-points): 24 s on 4 vCPUs (Intel Xeon).", "Together these used 42 vCPU-minutes."]}}